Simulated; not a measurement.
{"formula": "LiAc2PdO6", "space_group": "P2_1/c", "property": "relaxed structure and formation energy", "method": {"name": "r²SCAN", "program": "dft", "known_error": "On oxides and halides in our tests, it missed measured formation enthalpies by 0.07 eV per atom and volumes by 1% on average."}, "notes": ["A learned potential took the relaxation's first steps, and DFT finished it. No distortion of lower symmetry was looked for, except any that an order of spins or orbitals brings, so the crystal may be unstable against one.", "The values with spin–orbit coupling rest on a further run, with no atom moved and the spins started along c. All the others leave it out.", "The hull is built from a list of measured and predicted phases of these elements, in the same method. Most of those were relaxed by a learned potential and then loosely by DFT, which in a few left the potential's cell as it was.", "In our tests the cohesive energies of 22 transition metals missed by 0.4 eV per atom on average, and a compound carries its elements' errors in proportion.", "The states at the Fermi level are averaged over about 0.1 eV.", "A label such as O1 counts that element's sites, in the structure's order.", "The formation energy is relative to bcc Li, fcc Pd (ferromagnetic in r²SCAN, unlike the real metal; the moments lower that metal by about 10 meV per Pd atom), fcc Ac and O₂ molecules.", "Our list of phases has no other structure of this formula, so none was compared.", "Actinium has no stable isotope, so this crystal is radioactive.", "Without a U, r²SCAN can turn an insulating oxide or halide with moments into a metal.", "r²SCAN can give a metal moments that are too large, or that the real one lacks, and can choose the wrong order."], "structure": {"cell": {"a": 5.666, "b": 5.591, "c": 9.747, "beta": 125.46}, "sites": [["Li", "2a", 0, 0, 0], ["Pd", "2d", 0.5, 0, 0.5], ["Ac", "4e", 0.2507, 0.0152, 0.7491], ["O", "4e", 0.2049, 0.0025, 0.2549], ["O", "4e", 0.2647, 0.7266, 0.0275], ["O", "4e", 0.3004, 0.2351, 0.0256]], "relaxed_in": "r²SCAN", "before_relaxation": {"source": "a calculated one from the Alexandria database", "space_group": "P2_1/c", "cell": {"a": 5.706, "b": 5.74, "c": 9.857, "beta": 125.26}, "sites": [["Li", "2a", 0, 0, 0], ["Pd", "2d", 0.5, 0, 0.5], ["Ac", "4e", 0.2548, 0.0399, 0.7493], ["O", "4e", 0.191, 0.0112, 0.2548], ["O", "4e", 0.255, 0.7071, 0.0353], ["O", "4e", 0.3283, 0.2185, 0.0334]]}}, "values": {"formation_energy_eV_per_atom": -2.384, "energy_above_hull_meV_per_atom": 0, "cohesive_energy_eV_per_atom": 5.36, "band_gap_eV": 0.0, "states_at_fermi_level_per_eV_per_atom": 0.64, "unenhanced_sommerfeld_coefficient_mJ_per_K2_per_mol_of_atoms": 1.5, "density_g_per_cm3": 8.76, "volume_Å3_per_atom": 12.58, "magnetic_order": "ferromagnetic", "kind_of_order_is_decided_in_this_method": true, "net_moment_μB_per_formula_unit": 1.0, "formation_energy_with_spin_orbit_eV_per_atom": -2.383, "band_gap_with_spin_orbit_eV": 0.0, "states_at_fermi_level_with_spin_orbit_per_eV_per_atom": 0.64, "dimensions_of_bonding": 3, "is_polar": false, "nearest_neighbours_Å": {"Pd–O": 1.97, "Li–O": 2.04, "Ac–O": 2.56}, "neighbours": {"Li": "6 O (2 at 2.04 and 4 at 2.05 Å) [LiO₆ octahedron]", "Pd": "6 O at 1.97 Å [PdO₆ octahedron]", "Ac": "12 O at 2.56 to 3.12 Å [AcO₁₂ cuboctahedron]", "O1": "1 Pd at 1.97 Å, 1 Li at 2.04 Å and 4 Ac at 2.56 to 3.11 Å", "O2": "1 Pd at 1.97 Å, 1 Li at 2.05 Å and 4 Ac at 2.59 to 3.12 Å", "O3": "1 Pd at 1.97 Å, 1 Li at 2.05 Å and 4 Ac at 2.60 to 3.11 Å"}, "shortest_distances_of_other_pairs_Å": {"Li–Ac": 3.36, "Pd–Ac": 3.36, "Ac–Ac": 3.96, "Li–Pd": 3.97}, "lowest_mixture_of_other_formulas": [{"formula": "Ac2O2(O2)", "space_group": "C2/m", "share_of_atoms": 0.469, "formation_energy_eV_per_atom": -3.087, "structure_is_by_analogy": true}, {"formula": "Li2PdO3", "space_group": "C2/m", "share_of_atoms": 0.3, "formation_energy_eV_per_atom": -1.443, "structure_is_from": "the Materials Project"}, {"formula": "Ac2Pd2O5", "space_group": "P4_2/m", "share_of_atoms": 0.141, "formation_energy_eV_per_atom": -2.362, "structure_is_by_analogy": true}, {"formula": "Ac4Pd6O19", "space_group": "I23", "share_of_atoms": 0.091, "formation_energy_eV_per_atom": -1.685, "structure_is_from": "Alexandria"}], "energy_above_that_mixture_meV_per_atom": -19}, "notes_on_the_results": {"notes": ["Through its 6 O, Li shares faces with 8 Ac, and corners with 6 Pd. Through its 6 O, Pd shares faces with 8 Ac, and corners with 6 Li. Through its 12 O, Ac shares faces with 4 Li, 4 Pd and 6 Ac, and corners with 12 Ac.", "The relaxed crystal is itself among the listed phases, one from Alexandria."]}, "run_times": {"relaxation_and_ground_state": ["The learned potential PET-MAD, first guess at the structure, which DFT may not use (20 atoms): 11 s on 4 vCPUs (AMD EPYC).", "r²SCAN single point (20 atoms, 36 k-points, spin-polarised): 89 s on 4 vCPUs (Intel Xeon).", "r²SCAN single point, 18 runs: from 23 s (20 atoms, 120 k-points, spin-polarised, light settings) to 13 min (80 atoms, 100 k-points, spin-polarised) on 16 vCPUs, summing to 37 min.", "r²SCAN relaxation, 3 runs (spin-polarised): from 5.6 min (20 atoms, 150 k-points, 8 steps) to 39 min (80 atoms, 100 k-points, 5 steps) on 16 vCPUs (Intel Xeon), summing to 59 min.", "r²SCAN single point with band energies, 2 runs (20 atoms, 400 k-points, spin-polarised): 2.1 min (bands at 35 k-points) and 3.3 min (bands at 266 k-points) on 16 vCPUs (Intel Xeon).", "r²SCAN single point with density of states (20 atoms, 80 k-points, 640-point k-mesh for the density of states, spin-polarised): 74 s on 16 vCPUs (Intel Xeon).", "r²SCAN+SOC single point with density of states (20 atoms, 80 k-points, 640-point k-mesh for the density of states): 13 min on 16 vCPUs (Intel Xeon).", "Together these used 31 vCPU-hours."]}}